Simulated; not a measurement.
{"formula": "Ir2NiGa", "space_group": "Fm-3m", "property": "plasma frequency and Fermi velocity", "method": {"name": "r²SCAN", "program": "The DFT code and BoltzTraP2 26.3.1", "known_error": "In our tests on 28 metals, its plasma frequencies missed the measured ones by 13% in the median and were mostly too high, most of all in the magnets Fe and FeSn, at 1.7 and 2.6 times the measured."}, "notes": ["BoltzTraP2 interpolated the bands from 145 irreducible k-points. The sums over the Fermi surface are at 300 K, without spin–orbit coupling. The plasma frequency is Drude's, unscreened. All electrons are taken to have one mean free path λ, which isn't calculated. Correlations that make electrons heavier are left out.", "These are the figures of the magnetic order that is given, and can change much with that order.", "The remaining notes are on the crystal's structure and ground state.", "r²SCAN can give a metal moments that are too large, or that the real one lacks, and can choose the wrong order."], "values": {"plasma_frequency_eV": 5.22, "rms_fermi_velocity_1e5_m_per_s": 4.26, "resistivity_times_mean_free_path_1e-16_ohm_m2": 10.1, "spin_polarisation_of_current_percent": 51}, "structure": {"cell": {"a": 5.958}, "sites": [["Ir", "8c", 0.25, 0.25, 0.25], ["Ni", "4a", 0, 0, 0], ["Ga", "4b", 0.5, 0.5, 0.5]], "relaxed_in": "r²SCAN", "starting_structure": "a calculated one from the Alexandria database"}, "ground_state": {"method": "r²SCAN", "program": "dft", "energy_above_hull_meV_per_atom": 31, "magnetic_order": "ferromagnetic"}, "notes_on_the_results": {"notes": ["The mean plasma frequency is 4.54 eV for the majority spin and 2.58 eV for the minority spin, which add in squares. In these sums the two spins have 0.13 and 0.62 states per eV and atom, with root-mean-square velocities of 8.80 and 2.32 × 10⁵ m/s. With one relaxation time, the current's spin polarisation is 51%, in favour of the majority spin."]}, "run_times": {"this_property": ["r²SCAN single point with band energies, 3 runs (4 atoms, 16×16×16 k-mesh, spin-polarised): from 17 s (bands at 56 k-points) to 43 s (bands at 320 k-points) on 4 vCPUs (Intel Xeon), summing to 82 s.", "BoltzTraP2, band interpolation and Boltzmann transport, 2 runs (4 atoms, 10 bands): 20 s (56 irreducible k-points) and 20 s (145 irreducible k-points) on 4 vCPUs (AMD EPYC).", "Together these used 8.1 vCPU-minutes."]}}